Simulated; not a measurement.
{"formula": "CsY(SeO4)2", "space_group": "P-3m1", "property": "point defect", "of": {"defect": "Ba on Cs's site"}, "method": {"name": "r²SCAN supercell at one k-point, searched from several starting structures in PBEsol, corrected for its size, and set against HSE06's band edges", "program": "VASP 6.6.1, with our DFT code for the band edges and the permittivity, and pydefect 0.10.1 for the correction"}, "notes": ["Charges from +1 to −1 were calculated, in a supercell of 48 atoms whose images lie 10.3 Å apart. There, at one mean-value k-point, away from Γ, VASP relaxed eleven defect structures with PBEsol, and then, with r²SCAN, the best at each charge that the defect held. A relaxation stops, often at its first step in the second functional, once it is predicted to gain under 4 meV more in the first or 8 meV in the second, and that gain is counted. One that runs out of steps may have up to 50 meV left. The size correction (after Kumagai and Oba) uses a static permittivity of 5.4 to 6.9 by axis.", "Only the nearest neighbours are listed, so longer bonds may be left out.", "The remaining notes are on the crystal's structure and ground state.", "The gap in r²SCAN is typically 20 to 30% too narrow, by our tests."], "caution": "Some of these results are doubtful; see the notes after them.", "values": {"stable_charges": null, "transition_levels": null, "formation_energy_with_fermi_level_at_valence_band_top_eV": null, "formation_energy_with_fermi_level_in_mid_gap_eV": null}, "structure": {"cell": {"a": 5.701, "c": 8.629}, "sites": [["Cs", "1a", 0, 0, 0], ["Y", "1b", 0, 0, 0.5], ["Se", "2d", "1/3", "2/3", 0.2735], ["O", "2d", "1/3", "2/3", 0.0866], ["O", "6i", 0.1773, 0.8227, 0.3408]], "relaxed_in": "r²SCAN", "starting_structure": "a calculated one from the Open Quantum Materials Database"}, "ground_state": {"method": "r²SCAN", "program": "our DFT code", "energy_above_hull_meV_per_atom": 9, "magnetic_order": "none"}, "notes_on_the_results": {"notes": ["The band edges are HSE06's, by our DFT code, 6.2 eV apart. Aligned by the mean electrostatic potential, HSE06's valence-band top lies 0.85 eV below r²SCAN's, and its conduction-band bottom 0.44 eV above r²SCAN's, whose gap is 4.86 eV with the supercell's settings. Unless it is said below, a deep level stays put while those edges move, so its depth changes by that edge's shift.", "The defect's levels aren't settled, since at a charge of 0 and −1 the whole cell rearranged. Started from the same rearrangement, the perfect supercell falls by 0.11 eV in PBEsol, so at the search's rough settings the crystal itself isn't stable.", "The study goes on without counting those runs of the defect, so none of the numbers below is settled. That leaves no calculated state at a charge of −1, though one there may be stable. It may lie far lower, so any formation energy below may be far too high, and any charge beyond those that were calculated is a guess. As the Fermi level rises through the gap, the defect's charge goes from +1 to 0. (+1/0) lies 5.88 eV above the valence-band top and 0.27 eV below the conduction-band bottom. At a charge of 0 the electron has a wide orbital made of the band's own states, so that electron's energy is counted from the conduction-band bottom, and moves with it from r²SCAN to HSE06.", "At a charge of +1, it has 8 O at 2.72 to 3.59 Å and 6 Se at 3.84 to 4.17 Å, where Cs had 12 O at 3.38 to 3.42 Å and 6 Se at 4.05 Å (of which 4 O are now 3.58 to 4.46 Å away), and 4 O atoms have moved 0.9 to 1.0 Å off their sites. At a charge of 0, with one unpaired electron, it has 9 O at 2.73 to 3.54 Å and 6 Se at 3.83 to 4.20 Å, where Cs had 12 O at 3.38 to 3.42 Å and 6 Se at 4.05 Å (of which 3 O are now 4.21 to 4.52 Å away), and 4 O atoms have moved 0.8 to 1.0 Å off their sites.", "Formation energy, not settled: 1.14 eV with the Fermi level in mid-gap (−1.94 eV at the valence-band top and 3.94 eV at the conduction-band bottom), with chemical potentials, counted from the elements at 0 K, of −7.47 eV for Ba and −3.57 eV for Cs, in equilibrium with solid Cs₂SeO₄ from the Materials Project, solid BaSeO₄ from the Materials Project, solid Y₂O₂(SeO₄) (structure by analogy) and solid Y₂(SeO₃)₃ (structure by analogy). By these energies the crystal can't form from O₂ at 1000 K and 1 bar (−1.10 eV for O), so the growth that needs the least of that gas is taken, whether or not it is the best. Where the energy is below zero, the defect would form until it had moved the Fermi level.", "At a charge of 0 the defect can capture a hole from the valence-band top, which frees 5.88 eV. Its luminescence isn't settled, since its levels aren't, so these numbers are only for information. The atoms then move, by 1.0 amu^½ Å in mass-weighted distance, and give 0.52 eV to phonons, so the emission peaks at 5.36 eV. Of that relaxation, 0.36 eV is the correction for the cell's size, mostly for the ions' polarisation beyond it. The motion and its forces are only those within the cell. By the forces that set off that motion, the phonons' mean energy is 90 meV, and so the Huang–Rhys factor is 5.8. That makes the band 0.51 eV wide at half its height in the cold, and 0.52 eV at 300 K. The two states' parabolas cross 13.8 eV up, which is the classical barrier to capture without light. Any error in HSE06's gap passes into these energies.", "At a charge of 0 and −1 at least one starting structure didn't settle, or rearranged the whole cell, and is left out. Not every starting structure settled in the search for a distortion that traps an electron at a charge of +1, so a lower state at a charge of 0 may have been missed.", "These further numbers aren't settled. States at a charge of 0 and −1 aren't counted, since the whole cell rearranged. If they are counted, then by r²SCAN's own states, at +1, 0 and −1, (+1/−1) lies 2.13 eV below the conduction-band bottom, and the uncounted state at a charge of 0 misses being stable by 0.33 eV. A rearranged cell's energy may include the 0.11 eV that the perfect supercell gains too.", "The remaining notes are on the crystal's structure and ground state.", "The crystal lies 9 meV per atom above another structure of this formula, one from Alexandria in space group P-3."], "on_the_method": {"known_error": "Twenty donors' levels were 0.15 eV from measured ones on average, but the seven deeper than 0.1 eV were 0.4 off and the worst 1.4; formation energies were 0.5 eV off for Schottky and Frenkel pairs, nearly all in halides, and a like calculation of neutral oxygen vacancies was 0.8 eV off."}}, "run_times": {"this_property": ["Our DFT code, r²SCAN single point (12 atoms, 48 k-points): 8 s on 4 vCPUs (Intel Xeon).", "Our DFT code, HSE06 single point with band energies (12 atoms, 36 k-points, bands at 2 k-points): 37 s on 16 vCPUs (Intel Xeon).", "Our DFT code, r²SCAN single point with band energies (12 atoms, 100 k-points, bands at 4 k-points): 11 s on 4 vCPUs (Intel Xeon).", "Our DFT code, r²SCAN DFPT Γ-point phonons, permittivity and Born charges with their ground state (12 atoms, 48 k-points, further k-points of its own for the field's response): 26 s on 16 vCPUs (Intel Xeon).", "pydefect, finite-size charge corrections, 20 runs: 2 to 3 s each on 4 vCPUs, summing to 48 s.", "Its runs, timed or not, include those on the perfect crystal, and any on an element, but not those behind its hull of competing phases."]}}